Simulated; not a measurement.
{"material": "AlN with In on 8.33% of the cation sites, with the dopants in quasi-random arrangement 3, stress-free", "series": ["AlN with 4 In on cation sites, in a cell of 48 formula units, stress-free: the dopants' arrangement changes", "AlN with 4 X on cation sites, in a cell of 48 formula units, with the dopants in quasi-random arrangement 3, stress-free: the element X changes", "AlN with n In on cation sites, in a cell of 48 formula units, with the dopants in quasi-random arrangement 3, stress-free: the number n changes"], "method": "Plane-wave PAW DFT in our DFT code, with static nuclei, in a neutral periodic cell of 48 formula units, Al44In4N48. Structures were searched with the learned potential PET-MAD, which also proposed the steps, and relaxed on r²SCAN+rVV10's forces at the k-point (¼, ¼, ¼). Values in r²SCAN, PBEsol and LDA are each relaxed again in that functional, on its own lattice, and HSE06's are single points on the r²SCAN+rVV10 structures. Energies, gaps and charges are taken on four k-points that include Γ, after a search for lower electronic states, which also tries spin in the main method, and in the others if the gap is narrow. A gap is between the last filled and the first empty level there, a defect's included. The smooth cutoff is centred at 570 eV, or 510 eV in HSE06. The cell's size and c/a are free, and it keeps its hexagonal or cubic shape. The cations are in one fixed quasi-random arrangement. Coordinations are Hoppe's effective ones, with their weighted bond lengths. The layered structure is the wurtzite's own cell, relaxed with each column's mean buckling held at zero, so it needn't be a minimum. Rock salt and zinc blende have a quasi-random arrangement of their own. Two cells' levels are lined up by the mean electrostatic potential at their N atoms. There is no vibrational, surface or interface energy.", "known_errors": ["The checks against measurements give mean differences, for r²SCAN+rVV10 unless another method is named. Our marks were set beforehand. A value's is in brackets, and changes between compositions or stresses have to be within 50% of their size, with 80% going the right way.", "The lattice constant a, against AlScN and GaScN films: 0.8% off on 13 values (mark 1%); the changes are 31% off; 9 of 9 go the right way. This met our marks.", "The ratio c/a, against AlScN, AlBN, GaScN and ZnMgO films: 0.9% off on 20 values (mark 1.5%); the changes are 33% off; 12 of 12 go the right way. This met our marks.", "The HSE06 gap, against AlScN, AlBN, AlYN and ZnMgO films: 12% off on 13 values (mark 10%); the changes are 39% off; 7 of 8 go the right way. This missed our marks.", "The dopant's share past which rock salt is lower than wurtzite, against where it first appears in films: 33% off on 4 values (mark 25%). This missed our marks. It's 49% against 35 to 40% in AlScN, 37% against 58% in ZnMgO, and 19% against 30% in AlCrN.", "Other dopants weren't checked, nor the effects of vacancies or strain.", "VASP's r²SCAN+rVV10 differs by 1% on 7 energies (of 339 meV per formula unit on average).", "In undoped crystals, on 33 energies (of 350 meV per formula unit on average), the differences from the RPA are 3% for r²SCAN+rVV10, 5% for r²SCAN, 9% for PBEsol, 6% for LDA and 4% for HSE06.", "A doped cell's stress-free phases are searched twice, the second time harder. So a lower form may remain.", "Another quasi-random arrangement of the dopants changed 36 energies between phases by 5% on average, and 27 meV per formula unit at most."], "energy_over_the_wurtzite_phase_meV_per_formula_unit": {"layered hexagonal (held flat)": {"r²SCAN+rVV10": 267.4, "r²SCAN": 277.2, "PBEsol": 234.5, "LDA": 235.0, "HSE06": 266.7, "methods_agree_on_the_sign": "yes"}, "rock salt": {"r²SCAN+rVV10": 396.5, "r²SCAN": 439.3, "PBEsol": 309.7, "LDA": 301.2, "HSE06": 395.3, "methods_agree_on_the_sign": "yes"}, "zinc blende": {"r²SCAN+rVV10": 38.2, "r²SCAN": 38.6, "PBEsol": 34.7, "LDA": 34.6, "HSE06": 42.5, "methods_agree_on_the_sign": "yes"}}, "lowest_of_these": {"r²SCAN+rVV10": "wurtzite", "r²SCAN": "wurtzite", "PBEsol": "wurtzite", "LDA": "wurtzite", "HSE06": "wurtzite"}, "changes": {"from": "AlN with In on 8.33% of the cation sites, stress-free", "the wurtzite phase's own energy, in meV per formula unit": {"r²SCAN+rVV10": 3.2, "r²SCAN": 3.2, "PBEsol": 2.8, "LDA": 2.8, "HSE06": 3.2, "methods_agree_on_the_sign": "yes"}, "the layered hexagonal (held flat) phase's energy over the wurtzite phase's, in meV per formula unit": {"r²SCAN+rVV10": 1.0, "r²SCAN": 1.1, "PBEsol": 0.8, "LDA": 0.8, "HSE06": 1.0, "methods_agree_on_the_sign": "too close to tell"}, "the rock salt phase's energy over the wurtzite phase's, in meV per formula unit": {"r²SCAN+rVV10": 0.0, "r²SCAN": 0.0, "PBEsol": 0.2, "LDA": 0.3, "HSE06": 0.0, "methods_agree_on_the_sign": "too close to tell"}, "the zinc blende phase's energy over the wurtzite phase's, in meV per formula unit": {"r²SCAN+rVV10": -1.7, "r²SCAN": -1.7, "PBEsol": -1.5, "LDA": -1.6, "HSE06": -1.8, "methods_agree_on_the_sign": "too close to tell"}, "the wurtzite phase's gap, in eV": {"r²SCAN+rVV10": 0.0, "r²SCAN": 0.0, "PBEsol": 0.0, "LDA": 0.0, "HSE06": 0.0, "methods_agree_on_the_sign": "too close to tell"}, "the wurtzite phase's last filled and first empty levels, in eV": {"HSE06": [-0.02, -0.02]}}, "phases": {"wurtzite": {"search": "PET-MAD relaxed 51 starts, of which 51 kept this phase, and r²SCAN+rVV10 refined 2.", "r²SCAN+rVV10": {"a_A": 3.138, "c_A": 5.038, "c_over_a": 1.606, "mean_u": 0.381, "least_and_most_buckling_of_a_column_A": [0.5, 0.65], "volume_per_cation_site_A3": 21.48, "by_element": {"Al": {"coordination": 4.0, "bond_A": 1.895, "bader_charge_e": 2.5}, "In": {"coordination": 4.0, "bond_A": 2.102, "bader_charge_e": 1.55}, "N": {"coordination": 3.9, "bond_A": 1.903, "bader_charge_e": -2.42}}}, "r²SCAN": {"a_A": 3.142, "c_A": 5.045}, "PBEsol": {"a_A": 3.146, "c_A": 5.049}, "LDA": {"a_A": 3.121, "c_A": 5.01}, "gap_eV": {"r²SCAN+rVV10": 4.01, "r²SCAN": 4.02, "PBEsol": 3.36, "LDA": 3.6, "HSE06": 4.79}}, "layered hexagonal (held flat)": {"r²SCAN+rVV10": {"a_A": 3.323, "c_A": 4.23, "c_over_a": 1.273, "mean_u": 0.5, "least_and_most_buckling_of_a_column_A": [0.0, 0.0], "volume_per_cation_site_A3": 20.23, "by_element": {"Al": {"coordination": 4.6, "bond_A": 1.95, "bader_charge_e": 2.52}, "In": {"coordination": 4.8, "bond_A": 2.133, "bader_charge_e": 1.66}, "N": {"coordination": 4.5, "bond_A": 1.96, "bader_charge_e": -2.45}}}, "r²SCAN": {"a_A": 3.327, "c_A": 4.239}, "PBEsol": {"a_A": 3.334, "c_A": 4.238}, "LDA": {"a_A": 3.309, "c_A": 4.198}, "gap_eV": {"r²SCAN+rVV10": 3.25, "r²SCAN": 3.26, "PBEsol": 2.66, "LDA": 2.89, "HSE06": 4.02}, "last_filled_and_first_empty_levels'_shifts_from_the_wurtzite_phase_eV": {"HSE06": [1.08, 0.31]}}, "rock salt": {"search": "PET-MAD relaxed 51 starts, of which 51 kept this phase, and r²SCAN+rVV10 refined 2.", "r²SCAN+rVV10": {"a_A": 4.1, "volume_per_cation_site_A3": 17.23, "by_element": {"Al": {"coordination": 5.9, "bond_A": 2.034, "bader_charge_e": 2.54}, "In": {"coordination": 6.0, "bond_A": 2.17, "bader_charge_e": 1.75}, "N": {"coordination": 5.9, "bond_A": 2.042, "bader_charge_e": -2.47}}}, "r²SCAN": {"a_A": 4.105}, "PBEsol": {"a_A": 4.11}, "LDA": {"a_A": 4.076}, "gap_eV": {"r²SCAN+rVV10": 4.85, "r²SCAN": 4.83, "PBEsol": 3.94, "LDA": 4.06, "HSE06": 5.49}, "last_filled_and_first_empty_levels'_shifts_from_the_wurtzite_phase_eV": {"HSE06": [0.71, 1.41]}}, "zinc blende": {"search": "PET-MAD relaxed 51 starts, of which 51 kept this phase, and r²SCAN+rVV10 refined 2.", "r²SCAN+rVV10": {"a_A": 4.415, "volume_per_cation_site_A3": 21.51, "by_element": {"Al": {"coordination": 4.0, "bond_A": 1.896, "bader_charge_e": 2.49}, "In": {"coordination": 4.0, "bond_A": 2.107, "bader_charge_e": 1.51}, "N": {"coordination": 3.9, "bond_A": 1.904, "bader_charge_e": -2.41}}}, "r²SCAN": {"a_A": 4.42}, "PBEsol": {"a_A": 4.425}, "LDA": {"a_A": 4.39}, "gap_eV": {"r²SCAN+rVV10": 3.67, "r²SCAN": 3.7, "PBEsol": 3.02, "LDA": 3.07, "HSE06": 4.3}, "last_filled_and_first_empty_levels'_shifts_from_the_wurtzite_phase_eV": {"HSE06": [0.03, -0.45]}}}, "r²SCAN+rVV10_structure_of_the_wurtzite_phase": {"cell_A": [[9.414, 0.0, 0.0], [0.0, 10.87, 0.0], [0.0, 0.0, 10.076]], "fractional_positions": {"Al": "0.9986 0.0017 0.9961; 0.1647 0.2500 0.9996; 0.9948 0.1697 0.2489; 0.1640 0.4119 0.2491; 0.9954 0.0012 0.5051; 0.1647 0.2537 0.4988; 0.9994 0.1681 0.7493; 0.1651 0.4157 0.7496; 0.0003 0.4988 0.9995; 0.1638 0.7465 0.9919; 0.9951 0.6618 0.2500; 0.9985 0.4991 0.4993; 0.1615 0.7454 0.5102; 0.9975 0.6641 0.7503; 0.1640 0.9171 0.7560; 0.3340 0.0014 0.9964; 0.5010 0.2553 0.9995; 0.3369 0.1732 0.2444; 0.5031 0.4143 0.2492; 0.5008 0.2555 0.4996; 0.3332 0.1704 0.7547; 0.5009 0.4169 0.7497; 0.3321 0.4957 0.9960; 0.5007 0.7467 0.9963; 0.5073 0.9176 0.2517; 0.3327 0.4977 0.5047; 0.5046 0.7463 0.5057; 0.3339 0.6649 0.7505; 0.5000 0.9148 0.7518; 0.8341 0.2549 0.9990; 0.6682 0.1698 0.2548; 0.8314 0.4174 0.2493; 0.6699 0.9997 0.5002; 0.8338 0.2512 0.5000; 0.6666 0.1699 0.7453; 0.8334 0.4169 0.7494; 0.6671 0.5008 0.9987; 0.8366 0.7463 0.9998; 0.6703 0.6674 0.2495; 0.8324 0.9163 0.2551; 0.6679 0.5002 0.4996; 0.8338 0.7486 0.4994; 0.6684 0.6656 0.7502; 0.8350 0.9141 0.7461", "In": "0.1628 0.9186 0.2447; 0.3347 0.0033 0.5028; 0.3359 0.6619 0.2512; 0.6691 0.0014 0.0007", "N": "0.9790 0.0104 0.1821; 0.1631 0.2469 0.1886; 0.9997 0.1666 0.4399; 0.1652 0.4189 0.4395; 0.9996 0.0018 0.6930; 0.1666 0.2498 0.6891; 0.9984 0.1684 0.9382; 0.1645 0.4149 0.9385; 0.9984 0.4966 0.1899; 0.1502 0.7383 0.1757; 0.9990 0.6640 0.4404; 0.1496 0.9072 0.4539; 0.9997 0.4989 0.6887; 0.1648 0.7494 0.6989; 0.9984 0.6619 0.9373; 0.1656 0.9174 0.9456; 0.3518 0.0086 0.1862; 0.5060 0.2510 0.1885; 0.3335 0.1855 0.4318; 0.5010 0.4205 0.4397; 0.3326 0.0019 0.7120; 0.4982 0.2511 0.6885; 0.3342 0.1705 0.9433; 0.5009 0.4192 0.9380; 0.3334 0.4790 0.1831; 0.5165 0.7575 0.1829; 0.3326 0.6665 0.4623; 0.5150 0.9065 0.4385; 0.3327 0.4976 0.6932; 0.5017 0.7487 0.6934; 0.3333 0.6629 0.9409; 0.4870 0.9080 0.9358; 0.6701 0.0037 0.2101; 0.8307 0.2535 0.1897; 0.6661 0.1685 0.4445; 0.8327 0.4163 0.4393; 0.6664 0.0002 0.6920; 0.8344 0.2514 0.6882; 0.6672 0.1843 0.9319; 0.8341 0.4192 0.9391; 0.6663 0.5017 0.1894; 0.8343 0.7507 0.1909; 0.6682 0.6649 0.4396; 0.8347 0.9157 0.4442; 0.6670 0.4996 0.6895; 0.8334 0.7479 0.6877; 0.6688 0.6661 0.9390; 0.8488 0.9062 0.9317"}}, "run_times": ["one phase's search with PET-MAD, and its r²SCAN+rVV10 relaxations in our DFT code, 6 runs (96 atoms): 100 to 205 s each on 8 vCPUs (AMD EPYC, AMD EPYC 9755, Intel Xeon).", "one route's r²SCAN+rVV10 relaxations and elastic bands in our DFT code, with starts and steps from PET-MAD (96 atoms): 1,079 s on 8 vCPUs (Intel Xeon).", "r²SCAN+rVV10 single points in our DFT code, with a search for lower electronic states and Bader charges (96 atoms): 466 s on 8 vCPUs (Intel Xeon).", "the phases, bands and saddle relaxed again in r²SCAN, in our DFT code, with steps from PET-MAD (96 atoms): 473 s on 8 vCPUs (Intel Xeon).", "r²SCAN single points in our DFT code, with a search for lower electronic states (96 atoms): 99 s on 8 vCPUs (Intel Xeon).", "the phases, bands and saddle relaxed again in PBEsol, in our DFT code, with steps from PET-MAD (96 atoms): 349 s on 8 vCPUs (Intel Xeon).", "PBEsol single points in our DFT code, with a search for lower electronic states (96 atoms): 54 s on 8 vCPUs (Intel Xeon).", "the phases, bands and saddle relaxed again in LDA, in our DFT code, with steps from PET-MAD (96 atoms): 647 s on 8 vCPUs (Intel Xeon).", "LDA single points in our DFT code, with a search for lower electronic states (96 atoms): 68 s on 8 vCPUs (Intel Xeon).", "HSE06 single points in our DFT code, with a search for lower electronic states (96 atoms): 568 s on 16 vCPUs (AMD EPYC)."]}